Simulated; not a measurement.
{"formula": "Ca3InP3", "space_group": "Pnma", "property": "infrared spectrum", "method": {"name": "r²SCAN, from the harmonic vibrations at Γ and the Born charges", "program": "dft", "known_error": "In our tests of r²SCAN on 200 measured infrared and Raman lines of 41 crystals, half of the frequencies were within 1.6% and nine in ten within 7%, soft ones worst, but no intensity was compared with a measurement."}, "notes": ["By symmetry, the optical modes are 14Ag + 7B1g + 14B2g + 7B3g, seen in Raman spectra alone; 13B1u + 6B2u + 13B3u, seen in infrared spectra alone; and 7Au, seen in neither.", "Only a few kinds of bond are examined in naming a mode's motion, so it may also stretch others.", "The lines are at their harmonic, transverse frequencies. Stability away from Γ wasn't calculated. Intensities are areas, averaged over directions and for a mole of the formula as it's written. A relative one has the largest as 100, and is null where symmetry forbids the line. Brackets give the direction of the field that is absorbed. Only the main shares of the kinetic energy are given.", "The remaining notes are on the crystal's structure and ground state.", "The gap in r²SCAN is typically 20 to 30% too narrow, by our tests."], "caution": "Some of these results are doubtful; see the notes after them.", "values": {"infrared_active_lines": 32, "strongest_line_cm-1": 241, "its_intensity_km_per_mol": 1051, "total_intensity_km_per_mol": 4097, "highest_polar_longitudinal_frequency_cm-1": 338, "lines": [{"frequency_cm-1": 56, "symmetry": "Ag", "relative_intensity": null, "raman_active": true, "kinetic_energy": "In 46%, Ca 30%, P 24%"}, {"frequency_cm-1": 65, "symmetry": "Au", "relative_intensity": null, "raman_active": false, "kinetic_energy": "In 56%, Ca 24%, P 21%"}, {"frequency_cm-1": 66, "symmetry": "B1g", "relative_intensity": null, "raman_active": true, "kinetic_energy": "In 52%, P 24%, Ca 24%"}, {"frequency_cm-1": 69, "symmetry": "B3u (∥ a)", "relative_intensity": 2, "raman_active": false, "kinetic_energy": "In 57%, Ca 28%"}, {"frequency_cm-1": 69, "symmetry": "B1u (∥ c)", "relative_intensity": 6, "raman_active": false, "kinetic_energy": "Ca 42%, In 33%, P 25%"}, {"frequency_cm-1": 73, "symmetry": "B3g", "relative_intensity": null, "raman_active": true, "kinetic_energy": "In 59%, Ca 22%, P 19%"}, {"frequency_cm-1": 81, "symmetry": "B2g", "relative_intensity": null, "raman_active": true, "kinetic_energy": "In 40%, Ca 33%, P 27%"}, {"frequency_cm-1": 82, "symmetry": "B1u (∥ c)", "relative_intensity": 0, "raman_active": false, "kinetic_energy": "Ca 56%, In 26%, P 19%"}, {"frequency_cm-1": 85, "symmetry": "B2g", "relative_intensity": null, "raman_active": true, "kinetic_energy": "In 82%"}, {"frequency_cm-1": 85, "symmetry": "Ag", "relative_intensity": null, "raman_active": true, "kinetic_energy": "In 68%, P 17%"}, {"frequency_cm-1": 89, "symmetry": "B3u (∥ a)", "relative_intensity": 0, "raman_active": false, "kinetic_energy": "Ca 62%, P 29%"}, {"frequency_cm-1": 93, "symmetry": "Au", "relative_intensity": null, "raman_active": false, "kinetic_energy": "Ca 66%, P 28%"}, {"frequency_cm-1": 108, "symmetry": "Ag", "relative_intensity": null, "raman_active": true, "kinetic_energy": "Ca 59%, P 27%"}, {"frequency_cm-1": 108, "symmetry": "B3u (∥ a)", "relative_intensity": 1, "raman_active": false, "kinetic_energy": "Ca 42%, P 39%, In 19%"}, {"frequency_cm-1": 110, "symmetry": "B2u (∥ b)", "relative_intensity": 0, "raman_active": false, "kinetic_energy": "Ca 48%, In 31%, P 22%"}, {"frequency_cm-1": 113, "symmetry": "B2g", "relative_intensity": null, "raman_active": true, "kinetic_energy": "Ca 45%, P 29%, In 26%"}, {"frequency_cm-1": 115, "symmetry": "Ag", "relative_intensity": null, "raman_active": true, "kinetic_energy": "Ca 48%, In 29%, P 23%"}, {"frequency_cm-1": 116, "symmetry": "B1g", "relative_intensity": null, "raman_active": true, "kinetic_energy": "Ca 45%, In 29%, P 26%"}, {"frequency_cm-1": 116, "symmetry": "B3g", "relative_intensity": null, "raman_active": true, "kinetic_energy": "Ca 57%, P 29%"}, {"frequency_cm-1": 119, "symmetry": "B3g", "relative_intensity": null, "raman_active": true, "kinetic_energy": "Ca 67%, P 22%"}, {"frequency_cm-1": 122, "symmetry": "B1u (∥ c)", "relative_intensity": 6, "raman_active": false, "kinetic_energy": "Ca 60%, In 35%"}, {"frequency_cm-1": 127, "symmetry": "B1g", "relative_intensity": null, "raman_active": true, "kinetic_energy": "Ca 81%, P 17%"}, {"frequency_cm-1": 131, "symmetry": "B1u (∥ c)", "relative_intensity": 0, "raman_active": false, "kinetic_energy": "Ca 59%, P 28%"}, {"frequency_cm-1": 132, "symmetry": "B3u (∥ a)", "relative_intensity": 1, "raman_active": false, "kinetic_energy": "Ca 66%, In 24%"}, {"frequency_cm-1": 133, "symmetry": "B2u (∥ b)", "relative_intensity": 0, "raman_active": false, "kinetic_energy": "Ca 71%, In 18%"}, {"frequency_cm-1": 135, "symmetry": "Au", "relative_intensity": null, "raman_active": false, "kinetic_energy": "Ca 64%, In 21%"}, {"frequency_cm-1": 136, "symmetry": "Ag", "relative_intensity": null, "raman_active": true, "kinetic_energy": "Ca 85%, P 15%"}, {"frequency_cm-1": 143, "symmetry": "B2g", "relative_intensity": null, "raman_active": true, "kinetic_energy": "Ca 59%, P 27%"}, {"frequency_cm-1": 149, "symmetry": "Au", "relative_intensity": null, "raman_active": false, "kinetic_energy": "Ca 84%, P 15%"}, {"frequency_cm-1": 154, "symmetry": "B2g", "relative_intensity": null, "raman_active": true, "kinetic_energy": "Ca 93%"}, {"frequency_cm-1": 157, "symmetry": "B2u (∥ b)", "relative_intensity": 0, "raman_active": false, "kinetic_energy": "Ca 90%"}, {"frequency_cm-1": 158, "symmetry": "B3u (∥ a)", "relative_intensity": 2, "raman_active": false, "kinetic_energy": "Ca 64%, P 19%, In 17%"}, {"frequency_cm-1": 159, "symmetry": "B1u (∥ c)", "relative_intensity": 6, "raman_active": false, "kinetic_energy": "Ca 49%, P 26%, In 25%"}, {"frequency_cm-1": 162, "symmetry": "Ag", "relative_intensity": null, "raman_active": true, "kinetic_energy": "Ca 83%"}, {"frequency_cm-1": 162, "symmetry": "B1g", "relative_intensity": null, "raman_active": true, "kinetic_energy": "Ca 95%"}, {"frequency_cm-1": 163, "symmetry": "B3g", "relative_intensity": null, "raman_active": true, "kinetic_energy": "Ca 94%"}, {"frequency_cm-1": 166, "symmetry": "B2g", "relative_intensity": null, "raman_active": true, "kinetic_energy": "Ca 87%"}, {"frequency_cm-1": 176, "symmetry": "B3u (∥ a)", "relative_intensity": 1, "raman_active": false, "kinetic_energy": "Ca 62%, P 36%"}, {"frequency_cm-1": 180, "symmetry": "B2g", "relative_intensity": null, "raman_active": true, "kinetic_energy": "Ca 71%, P 29%"}, {"frequency_cm-1": 186, "symmetry": "B2g", "relative_intensity": null, "raman_active": true, "kinetic_energy": "Ca 51%, P 46%"}, {"frequency_cm-1": 188, "symmetry": "Ag", "relative_intensity": null, "raman_active": true, "kinetic_energy": "Ca 62%, P 35%"}, {"frequency_cm-1": 195, "symmetry": "B1u (∥ c)", "relative_intensity": 54, "raman_active": false, "kinetic_energy": "Ca 69%, P 31%"}, {"frequency_cm-1": 204, "symmetry": "B1u (∥ c)", "relative_intensity": 0, "raman_active": false, "kinetic_energy": "P 70%, Ca 30%"}, {"frequency_cm-1": 211, "symmetry": "B3u (∥ a)", "relative_intensity": 0, "raman_active": false, "kinetic_energy": "Ca 63%, P 31%"}, {"frequency_cm-1": 212, "symmetry": "B2g", "relative_intensity": null, "raman_active": true, "kinetic_energy": "P 59%, Ca 38%"}, {"frequency_cm-1": 213, "symmetry": "B2u (∥ b)", "relative_intensity": 12, "raman_active": false, "kinetic_energy": "P 84%, Ca 16%"}, {"frequency_cm-1": 214, "symmetry": "B1g", "relative_intensity": null, "raman_active": true, "kinetic_energy": "P 83%, Ca 16%"}, {"frequency_cm-1": 215, "symmetry": "Ag", "relative_intensity": null, "raman_active": true, "kinetic_energy": "P 47%, Ca 45%"}, {"frequency_cm-1": 218, "symmetry": "B1u (∥ c)", "relative_intensity": 7, "raman_active": false, "kinetic_energy": "Ca 53%, P 40%"}, {"frequency_cm-1": 220, "symmetry": "Au", "relative_intensity": null, "raman_active": false, "kinetic_energy": "P 75%, Ca 25%"}, {"frequency_cm-1": 221, "symmetry": "B3g", "relative_intensity": null, "raman_active": true, "kinetic_energy": "P 75%, Ca 25%"}, {"frequency_cm-1": 223, "symmetry": "Ag", "relative_intensity": null, "raman_active": true, "kinetic_energy": "Ca 61%, P 38%"}, {"frequency_cm-1": 229, "symmetry": "B1u (∥ c)", "relative_intensity": 15, "raman_active": false, "kinetic_energy": "Ca 61%, P 38%"}, {"frequency_cm-1": 232, "symmetry": "Au", "relative_intensity": null, "raman_active": false, "kinetic_energy": "P 65%, Ca 35%"}, {"frequency_cm-1": 233, "symmetry": "B3g", "relative_intensity": null, "raman_active": true, "kinetic_energy": "P 67%, Ca 33%"}, {"frequency_cm-1": 233, "symmetry": "B3u (∥ a)", "relative_intensity": 0, "raman_active": false, "kinetic_energy": "Ca 60%, P 37%"}, {"frequency_cm-1": 237, "symmetry": "B2u (∥ b)", "relative_intensity": 90, "raman_active": false, "kinetic_energy": "P 62%, Ca 37%"}, {"frequency_cm-1": 239, "symmetry": "B1g", "relative_intensity": null, "raman_active": true, "kinetic_energy": "P 62%, Ca 38%"}, {"frequency_cm-1": 241, "symmetry": "B3u (∥ a)", "relative_intensity": 100, "raman_active": false, "kinetic_energy": "P 64%, Ca 32%"}, {"frequency_cm-1": 241, "symmetry": "B2g", "relative_intensity": null, "raman_active": true, "kinetic_energy": "P 65%, Ca 34%"}, {"frequency_cm-1": 243, "symmetry": "Ag", "relative_intensity": null, "raman_active": true, "kinetic_energy": "P 62%, Ca 37%"}, {"frequency_cm-1": 247, "symmetry": "B3u (∥ a)", "relative_intensity": 0, "raman_active": false, "kinetic_energy": "P 46%, Ca 45%"}, {"frequency_cm-1": 250, "symmetry": "Ag", "relative_intensity": null, "raman_active": true, "kinetic_energy": "Ca 48%, P 47%"}, {"frequency_cm-1": 250, "symmetry": "B1u (∥ c)", "relative_intensity": 10, "raman_active": false, "kinetic_energy": "P 62%, Ca 31%", "motion": "stretches In–P"}, {"frequency_cm-1": 266, "symmetry": "Ag", "relative_intensity": null, "raman_active": true, "kinetic_energy": "P 78%", "motion": "stretches In–P"}, {"frequency_cm-1": 270, "symmetry": "B2g", "relative_intensity": null, "raman_active": true, "kinetic_energy": "P 61%, Ca 37%"}, {"frequency_cm-1": 273, "symmetry": "B2u (∥ b)", "relative_intensity": 33, "raman_active": false, "kinetic_energy": "P 83%, In 15%", "motion": "stretches In–P"}, {"frequency_cm-1": 274, "symmetry": "Au", "relative_intensity": null, "raman_active": false, "kinetic_energy": "P 82%, In 15%", "motion": "stretches In–P"}, {"frequency_cm-1": 276, "symmetry": "B1g", "relative_intensity": null, "raman_active": true, "kinetic_energy": "P 84%", "motion": "stretches In–P"}, {"frequency_cm-1": 277, "symmetry": "B3g", "relative_intensity": null, "raman_active": true, "kinetic_energy": "P 83%", "motion": "stretches In–P"}, {"frequency_cm-1": 282, "symmetry": "B1u (∥ c)", "relative_intensity": 12, "raman_active": false, "kinetic_energy": "P 71%, Ca 25%"}, {"frequency_cm-1": 287, "symmetry": "Ag", "relative_intensity": null, "raman_active": true, "kinetic_energy": "P 87%", "motion": "stretches In–P"}, {"frequency_cm-1": 287, "symmetry": "B3u (∥ a)", "relative_intensity": 4, "raman_active": false, "kinetic_energy": "P 81%", "motion": "stretches In–P"}, {"frequency_cm-1": 293, "symmetry": "B3u (∥ a)", "relative_intensity": 9, "raman_active": false, "kinetic_energy": "P 87%"}, {"frequency_cm-1": 294, "symmetry": "B2g", "relative_intensity": null, "raman_active": true, "kinetic_energy": "P 72%, In 18%", "motion": "stretches In–P"}, {"frequency_cm-1": 303, "symmetry": "B1u (∥ c)", "relative_intensity": 10, "raman_active": false, "kinetic_energy": "P 86%", "motion": "stretches In–P"}, {"frequency_cm-1": 316, "symmetry": "B2g", "relative_intensity": null, "raman_active": true, "kinetic_energy": "P 81%, Ca 19%"}, {"frequency_cm-1": 318, "symmetry": "Ag", "relative_intensity": null, "raman_active": true, "kinetic_energy": "P 85%", "motion": "stretches In–P"}, {"frequency_cm-1": 320, "symmetry": "B3u (∥ a)", "relative_intensity": 3, "raman_active": false, "kinetic_energy": "P 78%, Ca 20%", "motion": "stretches In–P"}, {"frequency_cm-1": 328, "symmetry": "B2g", "relative_intensity": null, "raman_active": true, "kinetic_energy": "P 77%, Ca 17%", "motion": "stretches In–P"}, {"frequency_cm-1": 328, "symmetry": "B1u (∥ c)", "relative_intensity": 0, "raman_active": false, "kinetic_energy": "P 72%, Ca 25%"}]}, "structure": {"cell": {"a": 12.064, "b": 4.145, "c": 13.512}, "sites": [["Ca", "4c", 0.0665, 0.25, 0.1016], ["Ca", "4c", 0.2698, 0.25, 0.2896], ["Ca", "4c", 0.3471, 0.25, 0.0053], ["In", "4c", 0.0508, 0.25, 0.7], ["P", "4c", 0.0511, 0.25, 0.367], ["P", "4c", 0.1028, 0.25, 0.8865], ["P", "4c", 0.2526, 0.25, 0.6287]], "relaxed_in": "r²SCAN", "starting_structure": "a calculated one from the Materials Project"}, "ground_state": {"method": "r²SCAN", "program": "dft", "energy_above_hull_meV_per_atom": 0, "magnetic_order": "none"}, "notes_on_the_results": {"notes": ["The second strongest line, at 237 cm⁻¹, is 90% as strong as the strongest, so a small error could make them change places.", "The Born charges, as means over directions and each element's atoms, are 2.33 for Ca, 2.26 for In and −3.08 for P. A line's dipole needn't follow from the mean Born charges, since their principal values run from 1.69 to 2.96 for Ca and from −3.71 to −2.54 for P."]}, "run_times": {"this_property": ["r²SCAN DFPT Γ-point phonons, permittivity and Born charges with their ground state (28 atoms, 40 k-points, 176-point k-mesh for the density and further k-points of its own for the field's response): 7.5 min on 16 vCPUs (AMD EPYC)."]}}